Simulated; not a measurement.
{"formula": "LuTeBr", "space_group": "Pmmn", "property": "effective masses", "method": {"name": "r²SCAN+rVV10 without spin–orbit coupling or phonons, as the bare bands' conductivity masses, averaged over each edge's carriers at 300 K", "program": "The DFT code and BoltzTraP2 26.3.1", "known_error": "In our tests against HSE06 with spin–orbit coupling, r²SCAN's mean masses were 8% off for the electrons of 12 semiconductors and 13% off for the holes of nine, which were mostly too light."}, "notes": ["The layers lie in the ab plane.", "A carrier's mass is the harmonic mean over directions.", "The distance to the next band is the least at one k-point, among the states within 0.1 eV of the edge.", "Spin–orbit coupling on its heavy atoms can change the masses markedly.", "Coordinates of k are in the reciprocal axes of the conventional cell.", "The remaining notes are on the crystal's structure and ground state.", "The gap in r²SCAN+rVV10 is typically 20 to 30% too narrow, by our tests."], "structure": {"origin_choice": 2, "cell": {"a": 4.104, "b": 5.966, "c": 8.049}, "sites": [["Lu", "2a", 0.25, 0.25, 0.1453], ["Te", "2b", 0.25, 0.75, 0.1291], ["Br", "2b", 0.25, 0.75, 0.626]], "relaxed_in": "r²SCAN+rVV10", "starting_structure": "a calculated one from the Alexandria database"}, "values": {"electron_mass_mₑ": 0.84, "electron_masses_by_direction_mₑ": {"along b": 0.67, "along a": 0.78, "along c": 1.3}, "electron_mass_within_layers_mₑ": 0.72, "electron_density_of_states_mass_mₑ": 1.5, "effective_density_of_conduction_states_at_300_K_per_cm3": 4.6e+19, "conduction_bottom_at": "zone-boundary point k = (0.5, 0, 0)", "distance_to_the_next_conduction_band_eV": 0.0, "hole_mass_mₑ": 0.45, "hole_masses_by_direction_mₑ": {"along a": 0.22, "along b": 0.52, "along c": 17}, "hole_mass_within_layers_mₑ": 0.31, "hole_density_of_states_mass_mₑ": 0.96, "effective_density_of_valence_states_at_300_K_per_cm3": 2.4e+19, "valence_top_at": "zone-boundary point k = (0, 0, 0.5)", "distance_to_the_next_valence_band_eV": 0.63}, "ground_state": {"method": "r²SCAN+rVV10", "program": "dft", "energy_above_hull_meV_per_atom": 22, "magnetic_order": "none"}, "notes_on_the_results": {"notes": ["Two bands meet at the conduction bottom, to within 5 meV."]}, "run_times": {"this_property": ["r²SCAN+rVV10 single point with band energies (6 atoms, 48 k-points, bands at 60 k-points): 10 s on 4 vCPUs (AMD EPYC).", "r²SCAN+rVV10 single point with band energies, 5 runs (6 atoms, 48 k-points): from 6 s (bands at 225 k-points) to 13 s (bands at 320 k-points) on 16 vCPUs, summing to 46 s.", "BoltzTraP2, band interpolation and Boltzmann transport (6 atoms, 3 bands, 754 irreducible k-points): 22 s on 4 vCPUs (AMD EPYC).", "Together these used 14 vCPU-minutes."]}}